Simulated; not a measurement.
{"formula": "Tb3Fe5O12", "space_group": "Ia-3d", "property": "the elastic constants, and the bulk, shear and Young's moduli, in a hybrid", "method": {"name": "small strains in a hybrid, starting from the crystal as relaxed in r²SCAN0", "program": "dft", "run_in": "r²SCAN0", "as_run": ["The DFT code strained the relaxed crystal in r²SCAN0. Its stresses aren't corrected for its coarse k-mesh, since r²SCAN may not hold this insulator's state."], "in_general": "The crystal is strained slightly along each independent direction, in the hybrid that relaxed it and its own magnetic order. Each cell's atoms are relaxed on a coarse k-mesh, and r²SCAN's change of stress on a fine one corrects for that, except in a magnetic or correlated insulator, or where a strain nearly closes r²SCAN's gap. The moduli are Hill's means at 0 K. The DFT code relaxes the crystal and each strained cell's atoms, and gives the stresses. Our own scripts combine them and fit the constants.", "caveats": ["Our PAW files hold the 4f electrons of Tb in the core, as those of a trivalent ion, so its 4f moments and levels are left out unless a method treats that shell by name."]}, "caution": "Some of these results are doubtful; see the notes after them.", "structure": {"cell": {"a": 12.35}, "sites": [["Tb", "24c", 0.125, 0, 0.25], ["Fe", "16a", 0, 0, 0], ["Fe", "24d", 0.375, 0, 0.25], ["O", "96h", 0.0274, 0.0562, 0.6504]], "relaxed_in": "r²SCAN0", "starting_structure": "a measured one from the Crystallography Open Database"}, "values": {"bulk_modulus_in_GPa": 179, "shear_modulus_in_GPa": 85, "Young's_modulus_in_GPa": 220}, "notes_on_the_results": {"notes": ["The DFT code strained the relaxed crystal in r²SCAN0. Its stresses aren't corrected for its coarse k-mesh, since r²SCAN may not hold this insulator's state.", "Elastic constants in GPa (atoms relaxed under strains of about 1%): C₁₁ = 296, C₁₂ = 121, C₄₄ = 83.5.", "A polycrystal, by Hill's mean: bulk modulus 179 GPa, shear modulus 85.0 GPa, Young's modulus 220 GPa, Poisson's ratio 0.30."]}, "run_times": {"this_calculation": ["r²SCAN0 relaxation in a fixed cell for the elastic constants, 3 runs (80 atoms, 2 k-points, spin-polarised): from 34 min (6 steps) to 45 min (7 steps) on 32 vCPUs (Intel Xeon), summing to 1.9 h."]}}